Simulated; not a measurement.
{"formula": "AlAsO4", "space_group": "P3_121", "property": "second-order optical susceptibility", "method": {"name": "r²SCAN perturbation theory to third order, for the electrons at low frequency with the ions held", "program": "The DFT code, with our own scripts for the figures over directions", "known_error": "In our tests on 17 crystals with gaps over 1.5 eV in r²SCAN, a main entry was typically 15% from the one measured with infrared light and at worst 3 times it, in NaNO₂, and small entries were far rougher."}, "notes": ["The response has local fields but no excitons, and keeps r²SCAN's own gap, which is about 5.0 eV on its k-mesh, though a mesh can miss the band edges.", "d is half of χ⁽²⁾, in Voigt's notation with x along a and z along c. Symmetry, and Kleinman's at low frequency, gives the entries that aren't listed, and all change sign in the inverted crystal.", "A powder's d is Kurtz and Perry's root mean square over orientations, which ignores phase matching. The largest d is a size, without its sign.", "Miller's ratio is the powder's d over the cube of the mean linear susceptibility.", "The remaining notes are on the crystal's structure and ground state.", "The gap in r²SCAN is typically 20 to 30% too narrow, by our tests."], "values": {"powder_d_pm_per_V": 0.56, "largest_d_with_pump_and_harmonic_polarised_alike_pm_per_V": 0.82, "light_polarised_for_that_d": "along a", "d_pm_per_V": {"d11": 0.82}, "refractive_indices_for_light_polarised": {"across c": 1.596, "along c": 1.609}, "miller_ratio_pm_per_V": 0.148}, "measured": ["Measured: refractive index 1.596 (alarsite, at 589 nm, in the basal plane).", "Measured: refractive index 1.608 (alarsite, at 589 nm, along c)."], "structure": {"cell": {"a": 5.039, "c": 11.272}, "sites": [["Al", "3a", 0.458, 0, "1/3"], ["As", "3b", 0.456, 0, "5/6"], ["O", "6c", 0.1094, 0.7024, 0.2807], ["O", "6c", 0.1185, 0.7143, 0.7864]], "relaxed_in": "r²SCAN", "starting_structure": "a measured one from the Crystallography Open Database"}, "ground_state": {"method": "r²SCAN", "program": "dft", "energy_above_hull_meV_per_atom": 0, "magnetic_order": "none"}, "run_times": {"this_property": ["r²SCAN DFPT Raman tensors and χ⁽²⁾ with their ground state (18 atoms, 18 k-points, 50-point k-mesh for the density and further k-points of its own for the field's response): 36 s on 16 vCPUs (AMD EPYC)."]}}